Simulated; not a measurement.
{"step": "CH2CHCH2* + O* → CH2CCH2* + OH*", "face": "Ir(211)", "about": "Part of a network of reactions for the thermal atomic layer deposition of Ir on itself. The slab was cut from the crystal at rev-vdW-DF2's lattice (a = 3.859 Å), and is 8.5 Å thick, with its lowest 50% of atoms held. It has (111) terraces three atoms wide, between (100) steps. In rev-vdW-DF2's tests of this slab with Cl, CO and an adatom, a finer k-mesh than the energies' moved an energy of adsorption by up to 0.008 eV (0.4%), a wider cell (where the site was the same) by 0.009 eV (0.5%), and more held layers by 0.02 eV (1.2%), where the percentages are of those energies' mean size.", "method": "Plane-wave PAW DFT in our DFT code. rev-vdW-DF2 made the structures and vibrations, from starts that learned potentials proposed, and r²SCAN+rVV10, optB88-vdW and RPBE are single points on those structures. optB88-vdW is close kin to rev-vdW-DF2, so their agreement shows little, and RPBE has no dispersion, so it binds large fragments too weakly. A star marks what is adsorbed. Each fragment is alone in its cell on a clean face, where a film that grows is crowded and rough. Energies are electronic, with no zero-point energy unless they say so. The slab is Ir72, with its lowest 36 atoms held, in a cell of 1.09 nm² by 25 Å, with a dipole correction. Its k-mesh is 2×2 shifted for structures and 3×3 shifted for energies, which are extrapolated from a Gaussian smearing of 0.2 eV. Each energy had a search for lower electronic states. rev-vdW-DF2's also tested for a magnet, and the other methods have spin only where it found one. Wavenumbers are with the slab held still, so by the reduced mass the stretch of a bond to one of its atoms is too low, by up to about half where that atom is much the lighter. Reactants and products are each at their lowest found, and apart, from runs that aren't among those timed here. Atoms count as bonded within 1.22 times the sum of their covalent radii plus 0.1 Å, and hollows of different stacking aren't told apart.", "search": "The learned potential PET-MAD began 18 scans and 40 guesses with the bonds half made, and refined the lowest, which it also tried at 24 other places. Another learned potential climbed from 32 copies of the lowest tops. DFT tried 1 of the lowest paths, and a lower one may exist. Moves between sites and conformers are taken to be faster than the step. One calculator jumped between all these structures, which is the likely cause of any warning on its trajectory's energy.", "known_errors": ["Against 15 barriers of small molecules on Ru, Rh, Ir and NiAl, derived from measurements (three are those of functionals that match molecular beams, one of them RPBE), the mean absolute error was 0.41 eV (46% of the mean size) in rev-vdW-DF2, 0.50 (55%) in r²SCAN+rVV10, 0.35 (39%) in optB88-vdW and 0.16 (18%) in RPBE. On average rev-vdW-DF2 put the 7 from the gas 0.56 eV (77%) too low, the 5 splittings on the surface 0.29 eV (31%) too low and the 3 recombinations 0.28 eV (22%) too high. In rev-vdW-DF2, 29 differences between them of over 0.2 eV (0.87 on average) were 58% off, and 86% had the right sign. So rev-vdW-DF2 missed our pass mark (0.2 eV and 25%, with differences under 50% off and 85% right in sign). RPBE met it. Trends between faces are barely tested. No measured case had a halogen, a precursor or a large ligand, or was on Mo or a silicide.", "A random 162 steps were searched again on PET-MAD alone, about three times as hard and from another seed. In rev-vdW-DF2 its top was over 0.1 eV lower (about 14% of a typical barrier) in 24, and that much higher in 11. Only 10 of the lower ones were converged saddles that lead to the products, and those were at most 0.5 eV lower.", "As a test of the program alone, VASP made r²SCAN+rVV10 single points on the same structures for 1099 steps of smaller fragments without spin. Its barriers differed from our DFT code's by a mean 0.004 eV (0.6% of their mean size), and by at most 0.03."], "outcome": "The top is a saddle that was converged on DFT's forces, with a negative curvature along its mode. DFT relaxations from its two sides gave the structures before and after it. Those could stop at 0.05 eV/Å, so either may be a shelf and no true minimum.", "top_above_the_reactants_eV": {"rev-vdW-DF2": 2.17, "r²SCAN+rVV10": 2.27, "optB88-vdW": 2.26, "RPBE": 2.63, "range": "0.46 eV, 20% of their mean size (0.10 eV without RPBE)"}, "reaction_energy_eV": {"rev-vdW-DF2": 0.42, "r²SCAN+rVV10": 0.42, "optB88-vdW": 0.46, "RPBE": 0.51, "range": "0.09 eV, 20% of their mean size (0.04 eV without RPBE)", "signs": "agree"}, "rates": {"about": "By transition-state theory, at kT/h over the highest in free energy of the top and the two sides, with no tunnelling, diffusion or count of equivalent paths. Where two fragments meet, a constant is per site, and is to be multiplied by both coverages. The adsorbate's atoms vibrate harmonically on a rigid slab, with imaginary modes and those under 50 cm⁻¹ raised to that, which understates the entropy of what is loosely bound.", "°C": [200, 300, 400], "forward": {"rev-vdW-DF2_zero_point_change_to_the_top_eV": -0.16, "rev-vdW-DF2_prefactor_over_the_top_at_300_°C_per_s": "1.1e+12", "log10_rate_constant_per_s": {"rev-vdW-DF2": [-9.4, -5.7, -3.0], "r²SCAN+rVV10": [-10.5, -6.5, -3.7], "optB88-vdW": [-10.4, -6.4, -3.7], "RPBE": [-14.4, -9.8, -6.5], "range": [5.0, 4.1, 3.5], "range_without_RPBE": [1.1, 0.8, 0.7]}}, "backward": {"rev-vdW-DF2_zero_point_change_to_the_top_eV": -0.14, "rev-vdW-DF2_prefactor_over_the_top_at_300_°C_per_s": "2.8e+12", "log10_rate_constant_per_s": {"rev-vdW-DF2": [-4.7, -1.7, 0.4], "r²SCAN+rVV10": [-5.7, -2.6, -0.3], "optB88-vdW": [-5.2, -2.1, 0.1], "RPBE": [-8.7, -5.0, -2.4], "range": [4.0, 3.3, 2.8], "range_without_RPBE": [1.0, 0.9, 0.7]}}}, "in_rev-vdW-DF2": {"apart": {"CH2CHCH2*": "C to 1 Ir (×2); C to 2 Ir", "O*": "O to 2 Ir", "CH2CCH2*": "C to 1 Ir (×2); C to 2 Ir", "OH*": "O to 2 Ir"}, "along_the_path": {"before": {"eV_against_the_top_on_the_structures_mesh": -1.04, "parting_C4–H5_Å": 1.09, "forming_H5–O9_Å": 2.27, "bonded": "C to 1 Ir (×3); O to 2 Ir"}, "top": {"eV_against_the_top_on_the_structures_mesh": 0.0, "parting_C4–H5_Å": 1.35, "forming_H5–O9_Å": 1.27, "bonded": "C to 1 Ir (×2); C to 2 Ir; O to 2 Ir"}, "after": {"eV_against_the_top_on_the_structures_mesh": -0.94, "parting_C4–H5_Å": 2.65, "forming_H5–O9_Å": 0.98, "bonded": "C to 1 Ir (×2); C to 2 Ir; O to 2 Ir"}}, "at_the_top": {"bonds_to_the_slab_Å": {"C1–Ir(s)": [2.13], "C4–Ir(s)": [2.3, 2.32], "C6–Ir(s)": [2.14], "O9–Ir(s)": [2.01, 2.01]}, "own_bonds_Å": {"C1–H2": 1.09, "C1–H3": 1.1, "C1–C4": 1.45, "C4–H5": 1.35, "C4–C6": 1.47, "C6–H7": 1.1, "C6–H8": 1.1}, "bader_charge_e": -0.79, "bader_charges_e": {"C1": -0.1, "H2": 0.06, "H3": 0.04, "C4": -0.3, "H5": 0.4, "C6": -0.1, "H7": 0.02, "H8": 0.05, "O9": -0.86}, "work_function_eV": {"clean": 5.53, "with_it": 5.19}, "d_band_centre_of_the_bonded_atoms_when_clean_eV": -2.12, "largest_move_of_a_slab_atom_Å": 0.13, "wavenumbers_cm-1": "1451i 143 184 241 280 352 386 436 484 552 569 724 770 899 961 974 1003 1049 1126 1204 1278 1397 1420 2942 2983 3016 3067", "structure_Å": "C1 0.00 0.00 1.39; H2 0.38 -1.02 1.52; H3 0.32 0.70 2.17; C4 -1.35 0.19 0.88; H5 -1.79 -1.07 1.08; C6 -2.07 1.42 1.24; H7 -1.60 2.01 2.04; H8 -3.14 1.28 1.41; O9 -2.20 -2.26 1.30; Ir(s) 0.34 0.67 -0.61; Ir(s) -2.16 -0.21 -1.25; Ir(s) -1.85 2.42 -0.65; Ir(s) -3.74 -1.99 0.05; Ir(s) -1.46 -3.68 0.08"}}, "run_times": ["a search for a fragment's poses with the learned potential PET-MAD (80 atoms): 439 s on 16 vCPUs (AMD EPYC).", "a search for a step's saddles with the learned potential PET-MAD (81 atoms): 1,625 s on 16 vCPUs (Intel Xeon).", "rev-vdW-DF2 search for a saddle and its ends in our DFT code, with the learned potential PET-MAD choosing the steps (81 atoms): 1,196 s on 16 vCPUs (Intel Xeon).", "rev-vdW-DF2 relaxation of a slab in our DFT code (72 atoms): 37 s on 16 vCPUs (AMD EPYC).", "rev-vdW-DF2 single point on a slab in our DFT code, with a search for lower electronic states, 3 runs (72 to 81 atoms): 23 to 453 s each on 16 vCPUs (AMD EPYC).", "r²SCAN+rVV10 single point on a slab in our DFT code, with a search for lower electronic states, 2 runs (72 to 81 atoms): 120 to 298 s each on 16 vCPUs (AMD EPYC).", "optB88-vdW single point on a slab in our DFT code, with a search for lower electronic states, 2 runs (72 to 81 atoms): 48 to 82 s each on 16 vCPUs (AMD EPYC).", "RPBE single point on a slab in our DFT code, with a search for lower electronic states, 2 runs (72 to 81 atoms): 37 to 42 s each on 16 vCPUs (AMD EPYC).", "searches for saddles and their ends with a learned potential, and not DFT (81 atoms): 30 s on one shared H100.", "rev-vdW-DF2 force constants of an adsorbate by finite differences in our DFT code, 2 runs (81 atoms): 458 to 1,705 s each on 16 vCPUs (AMD EPYC, Intel Xeon)."]}